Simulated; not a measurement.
{"formula": "LaPt2B", "space_group": "P6_222", "property": "Seebeck coefficient against doping and temperature", "of": {"carriers": "holes"}, "method": {"name": "Boltzmann equation at a constant relaxation time, on HSE06's bands with spin–orbit coupling, as our own script fitted them to its levels and r²SCAN's", "program": "The DFT code and BoltzTraP2 26.3.1", "known_error": "In our tests on five undoped semimetals at 300 K, it had the wrong sign in two, and missed the measured coefficients by 8 to 79 μV/K, while it gave another, Fe₂VAl, a false gap of about 1 eV. In later tests with the DFT code on ScAs and WSi₂, whose bands overlap by over 1 eV, it had the right signs, and missed their small coefficients by up to 7 μV/K. Our only test on a doped crystal whose bands overlap by over 0.1 eV in r²SCAN was Cu₃SbSe₄, which is really a semiconductor, and there it missed measured coefficients by up to 370 μV/K."}, "notes": ["Each mass is that of one parabolic band with as many holes and the same conductivity or Seebeck coefficient. Those are of the holes alone, and count the undoped crystal's own among them.", "The values without an axis are for grains of all orientations side by side.", "While one sign of carrier conducts, the coefficient depends on how the relaxation time changes with energy, and not on its length. The second set of values has scattering in proportion to the density of states, which in doped crystals missed measurements by more, nearly always falling short, and sometimes had the wrong sign. Among undoped semimetals it had the measured sign in CoSi, NbP, NbAs, TaAs and ScAs, but on r²SCAN's bands not in Fe₂VAl.", "Doping only moves the Fermi level in the static crystal's bands, which is crude at 10²¹ per cm³. Phonon drag and polarons are left out, and whether the crystal can be so doped or so heated isn't calculated."], "caution": "Some of these results are doubtful; see the notes after them.", "values": {"net_doping_per_cm3": [1e+18, 1e+19, 1e+20, 1e+21], "seebeck_coefficient_microvolt_per_K": {"300 K": [1, 1, 2, 1], "600 K": [0, 0, 0, 1], "900 K": [-2, -2, -2, 0]}, "seebeck_coefficient_with_scattering_by_density_of_states_microvolt_per_K": {"300 K": [0, 0, 0, 3], "600 K": [-3, -3, -2, 2], "900 K": [-3, -3, -3, -1]}, "seebeck_coefficient_by_axis_microvolt_per_K": {"a": {"300 K": [-6, -6, -6, -9], "600 K": [-14, -15, -15, -18], "900 K": [-23, -23, -23, -24]}, "c": {"300 K": [13, 13, 13, 13], "600 K": [21, 22, 22, 23], "900 K": [26, 26, 27, 28]}}, "conductivity_over_relaxation_time_1e18_per_ohm_m_s": {"300 K": [130, 130, 130, 130], "600 K": [130, 130, 130, 130], "900 K": [130, 130, 130, 130]}, "conductivity_over_relaxation_time_by_axis_1e18_per_ohm_m_s": {"a": {"300 K": [120, 120, 120, 110], "600 K": [120, 120, 120, 110], "900 K": [120, 120, 120, 110]}, "c": {"300 K": [160, 160, 160, 180], "600 K": [160, 160, 160, 190], "900 K": [170, 170, 170, 190]}}, "undoped_seebeck_coefficient_microvolt_per_K": {"300 K": 1, "600 K": 0, "900 K": -2}, "undoped_seebeck_coefficient_with_scattering_by_density_of_states_microvolt_per_K": {"300 K": 0, "600 K": -3, "900 K": -3}, "undoped_seebeck_coefficient_by_axis_microvolt_per_K": {"a": {"300 K": -6, "600 K": -14, "900 K": -23}, "c": {"300 K": 13, "600 K": 21, "900 K": 26}}, "undoped_conductivity_over_relaxation_time_1e18_per_ohm_m_s": {"300 K": 130, "600 K": 130, "900 K": 130}, "undoped_conductivity_over_relaxation_time_by_axis_1e18_per_ohm_m_s": {"a": {"300 K": 120, "600 K": 120, "900 K": 120}, "c": {"300 K": 160, "600 K": 160, "900 K": 170}}, "undoped_carriers_of_each_sign_per_cm3": {"300 K": 1.2e+21, "600 K": 1.3e+21, "900 K": 1.4e+21}, "fermi_level_below_the_valence_band_top_eV": {"300 K": [0.34, 0.34, 0.35, 0.42], "600 K": [0.34, 0.34, 0.35, 0.42], "900 K": [0.34, 0.34, 0.35, 0.42]}, "conductivity_mass_in_electron_masses": {"300 K": [0.65, 0.65, 0.66, 0.71], "600 K": [0.67, 0.67, 0.68, 0.73], "900 K": [0.71, 0.71, 0.71, 0.76]}, "seebeck_mass_in_electron_masses": {"300 K": [1.3, 1.3, 1.3, 1.1], "600 K": [1.2, 1.2, 1.2, 1.1], "900 K": [1.1, 1.1, 1.1, 1.1]}, "highest_power_factor_over_relaxation_time_1e10_W_per_m_K2_s": {"300 K": 0.04, "600 K": 0.028, "900 K": 0.002}, "doping_at_that_power_factor_per_cm3": {"300 K": 7e+20, "600 K": 1e+21, "900 K": 1e+21}, "seebeck_coefficient_at_that_power_factor_microvolt_per_K": {"300 K": 2, "600 K": 1, "900 K": 0}, "overlap_of_these_bands_eV": 0.97}, "structure": {"cell": {"a": 5.553, "c": 7.978}, "sites": [["La", "3c", 0.5, 0, 0], ["Pt", "6i", 0.1544, 0.3088, 0], ["B", "3d", 0.5, 0, 0.5]], "relaxed_in": "r²SCAN", "starting_structure": "a measured one from the Crystallography Open Database"}, "ground_state": {"method": "r²SCAN", "program": "dft", "energy_above_hull_meV_per_atom": 0, "magnetic_order": "none"}, "notes_on_the_results": {"notes": ["The bands are r²SCAN's, corrected by a fit to HSE06's own levels at 60 k-points. Near the edges the fit misses a point that is left out of it by about 27 meV, on average.", "The bands have an overlap of 0.97 eV, against an overlap of 0.83 eV in r²SCAN with spin–orbit coupling. A narrow gap or an overlap can change much with the method, and these results with it. HSE06 was made self-consistent on a thin k-mesh, which can widen a narrow gap by about 0.05 eV. HSE06 places f bands only roughly, so these results would be unreliable if the narrow f bands of La lay near a band edge, which this calculation doesn't tell.", "Within 0.3 eV of their top, the valence bands have maxima at a point near k = (0.14, 0.14, 0.5) (6 valleys, with one spin) and at a point near k = (0.23, 0, 0.5) (6 valleys, with one spin, 0.24 eV lower). Here k is in the reciprocal axes of the conventional cell. Near the valence band's top the fit misses one of HSE06's own levels by 27 meV, so a valley there may be only the fit's, and the holes' masses and coefficients may be well off. Near the conduction band's bottom the fit misses one of HSE06's own levels by 74 meV. Valleys with a barrier of under 15 meV between them count as one. Where the coupling parts the spins, a valley that is named for a point may lie beside it.", "BoltzTraP2 interpolated the bands from 640 k-points that symmetry leaves distinct, and misses further points in and around the overlap by about 4 meV.", "If the real crystal has a gap, even HSE06 may leave it too narrow or closed, since the structure was relaxed without one, which can move the bonds that set it.", "The undoped crystal's own electrons and holes change the coefficient by 10 μV/K or more up to 10²¹ per cm³ at 300 K, up to 10²¹ at 600 K and up to 10²¹ at 900 K, and the second set's often at heavier doping and lower temperature too. Those values, of which some even have their sign reversed, hang on the overlap, and on giving electrons and holes the same relaxation time.", "The undoped values hang on the overlap, and the coefficient above all on the assumption that electrons and holes have the same relaxation time.", "The highest power factor is sought among the dopings of 10¹⁷ to 10²¹ per cm³ that give the coefficient the carriers' own sign, and leave the Fermi level within 0.5 eV of the overlap. At 900 K it is still rising at one of those limits. At 300, 600 and 900 K its coefficient is under 100 μV/K in size, so the carriers' own conduction of heat would leave a poor thermoelectric."]}, "run_times": {"this_property": ["r²SCAN+SOC single point with band energies, 13 runs (12 atoms, 384 k-points): from 36 s (bands at 6 k-points) to 76 s (bands at 82 k-points) on 16 vCPUs (AMD EPYC), summing to 13 min.", "Gaussian-process model of a hybrid's correction to the bands, 5 runs: 3 to 4 s each on 4 vCPUs (AMD EPYC), summing to 19 s.", "HSE06+SOC single point with band energies, 5 runs (12 atoms, 3×3×3 k-mesh, light settings): from 9.1 min (bands at 9 k-points) to 13 min (bands at 12 k-points) on 16 vCPUs (AMD EPYC), summing to 55 min.", "BoltzTraP2, band interpolation and Boltzmann transport (12 atoms, 24 bands, 640 irreducible k-points): 33 s on 4 vCPUs (AMD EPYC).", "BoltzTraP2, band interpolation and search for valleys (12 atoms, 24 bands, 640 irreducible k-points): 24 s on 4 vCPUs (AMD EPYC).", "Together these used 18 vCPU-hours."]}}